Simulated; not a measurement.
{"formula": "KGeO(PO4)", "space_group": "Pna2_1", "property": "point defect", "of": {"defect": "Sb on Ge's site", "site": ["Ge", "4a", 0.1294, 0.498, 0.5641]}, "method": {"name": "HSE06 supercell at one k-point, with the atoms held where r²SCAN left them after a search in PBEsol, and corrected for its size", "program": "VASP 6.6.1, with our DFT code for the band gap and the permittivities, and pydefect 0.10.1 for the correction"}, "notes": ["Only the nearest neighbours are listed, so longer bonds may be left out.", "The remaining notes are on the crystal's structure and ground state.", "The gap in r²SCAN is typically 20 to 30% too narrow, by our tests."], "caution": "Some of these results are doubtful; see the notes after them.", "structure": {"cell": {"a": 12.619, "b": 6.305, "c": 10.069}, "sites": [["K", "4a", 0.1087, 0.1889, 0], ["K", "4a", 0.1192, 0.779, 0.253], ["Ge", "4a", 0.1294, 0.498, 0.5641], ["Ge", "4a", 0.2489, 0.754, 0.8131], ["P", "4a", 0.0024, 0.6668, 0.8144], ["P", "4a", 0.1799, 0.0037, 0.5623], ["O", "4a", 0.0141, 0.4831, 0.4336], ["O", "4a", 0.0172, 0.5262, 0.6899], ["O", "4a", 0.0986, 0.812, 0.837], ["O", "4a", 0.0957, 0.1933, 0.2912], ["O", "4a", 0.1098, 0.1961, 0.5934], ["O", "4a", 0.109, 0.8115, 0.5323], ["O", "4a", 0.2235, 0.4668, 0.4302], ["O", "4a", 0.2298, 0.5465, 0.6881], ["O", "4a", 0.243, 0.46, 0.1773], ["O", "4a", 0.2456, 0.5413, 0.9432]], "relaxed_in": "r²SCAN", "starting_structure": "a measured one from the Crystallography Open Database"}, "values": {"host_band_gap_eV": 5.64, "stable_charges": [1, -1], "transition_levels": [{"charges": "+1/-1", "above_valence_band_eV": 3.95, "below_conduction_band_eV": 1.69}]}, "ground_state": {"method": "r²SCAN", "program": "our DFT code", "energy_above_hull_meV_per_atom": 0, "magnetic_order": "none"}, "notes_on_the_results": {"notes": ["Charges from +1 to −1 were calculated, in a supercell of 128 atoms whose images lie 11.9 Å apart. There, at one mean-value k-point, away from Γ, VASP relaxed 13 defect structures with PBEsol, and then, with r²SCAN, the best at each charge that the defect held. A relaxation stops, often at its first step in the second functional, once it is predicted to gain under 4 meV more in the first or 8 meV in the second, and that gain is counted. One that runs out of steps may have up to 50 meV left. The size correction (after Kumagai and Oba) uses a static permittivity of 7.8 to 8.9 by axis. Of two sites it is on the one that is lowest at a charge of +1, by 0.12 eV in PBEsol. Its other charges were started only there, and on another site its levels may differ.", "VASP then ran HSE06 on three of the defect's structures and on the perfect cell, with the atoms held. Those are the states that were stable in r²SCAN or might become so, and the hybrid hasn't tested any other charge. The valence-band top is the perfect cell's highest level, moved by r²SCAN's step from its k-point to the true top, and the gap of 5.6 eV is HSE06's by our DFT code.", "As the Fermi level rises through the gap, the defect's charge goes from +1 to −1. (+1/−1) lies 3.95 eV above the valence-band top and 1.69 eV below the conduction-band bottom. It takes more than one electron at once (negative U), and there the charge 0 lies 0.32 eV higher.", "Counting from the valence-band top, the study from r²SCAN's energies, in the same gap, has (+1/−1) at 3.94 eV.", "At a charge of +1, it has 6 O at 1.90 to 2.05 Å, where Ge had 6 O at 1.80 to 2.02 Å. At a charge of −1, it has 5 O at 2.01 to 2.36 Å, where Ge had 6 O at 1.80 to 2.02 Å (of which 1 O is now 2.52 Å away), and lies 0.3 Å off the site, and 2 O atoms have moved 1.1 to 1.3 Å away from the defect's site.", "HSE06 often makes so wide a gap too narrow, by a few tenths of an eV or, in the widest, by over 2 eV, so levels may lie further from one edge or both than is given, and one just inside the true gap may be missed."], "on_the_method": {"known_error": "Twenty donors' levels were 0.13 eV from measured ones on average, but the eight deeper than 0.1 eV were 0.3 off and the worst 1.2."}}, "run_times": {"this_property": ["Our DFT code, r²SCAN single point (64 atoms, 12 k-points): 59 s on 4 vCPUs (Intel Xeon).", "Our DFT code, HSE06 single point (64 atoms, 12 k-points): 2.4 min on 32 vCPUs (AMD EPYC).", "Our DFT code, r²SCAN single point with band energies (64 atoms, 45 k-points, bands at 4 k-points): 45 s on 16 vCPUs (Intel Xeon).", "Our DFT code, r²SCAN DFPT Γ-point phonons, permittivity and Born charges with their ground state (64 atoms, 12 k-points, further k-points of its own for the field's response): 5.9 min on 16 vCPUs (Intel Xeon).", "pydefect, finite-size charge corrections, 14 runs: 2 to 3 s each on 4 vCPUs, summing to 32 s.", "Its runs, timed or not, include those on the perfect crystal, and the semilocal search for the defect's structures."]}}